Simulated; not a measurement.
{"formula": "Bi2Se3", "space_group": "P2_1/m", "property": "refractive index and optical absorption", "method": {"name": "r²SCAN+rVV10 by independent particles, moved to HSE06's gap, without excitons, local fields, phonons or spin–orbit coupling", "program": "dft", "known_error": "In our test on PbTe, whose gap spin–orbit coupling nearly closes, this method falsely made it a solar cell of 28% efficiency."}, "notes": ["If p, d or f levels of Bi form a band edge, spin–orbit coupling mixes them, which can shrink the spread between polarisations.", "The onsets share the error of HSE06's gap. In our tests on 56 compounds of Tl, Pb or Bi, HSE06 without spin–orbit coupling missed the measured gap by 0.5 eV on average, and was usually too wide.", "The remaining notes are on the crystal's structure and ground state.", "The ground state's two gaps alone don't show whether spin–orbit coupling has inverted the bands.", "Without spin–orbit coupling, the gap in r²SCAN+rVV10 of a compound of Pb, Bi or Po can be far wider than the real one, as it is in PbTe and Bi₂Te₃.", "With spin–orbit coupling a gap in r²SCAN+rVV10 is usually too narrow, unless the bands are inverted, so it needn't be nearer the real one than the gap without."], "caution": "Some of these results are doubtful; see the notes after them.", "values": {"refractive_index_at_long_wavelengths": 3.72, "electronic_permittivity": 13.8, "refractive_index_at_589_nm": 5.18, "refractive_index_at_589_nm_by_polarisation": {"at 26° from a": 4.81, "at 35° from c": 5.2, "along b": 5.5}, "birefringence_at_long_wavelengths": 0.288, "birefringence_at_589_nm": 0.69, "abbe_number": null, "onset_of_direct_absorption_at_1_per_μm_eV": 1.6, "onset_above_band_gap_eV": 0.45, "onset_of_direct_absorption_at_10_per_μm_eV": 2.04, "direct_absorption_at_589_nm_per_μm": 15, "efficiency_of_an_ideal_solar_cell_0.5_μm_thick_by_direct_absorption_percent": 23.7}, "measured": ["Measured on Bi2Se3 (R-3m): electronic permittivity 29 (in the basal plane, 298 K, from oscillator fit, free-carrier term separated, infrared reflectance).", "Measured on Bi2Se3 (R-3m): electronic permittivity 29 (in the basal plane).", "Measured on Bi2Se3 (R-3m): electronic permittivity 29 (in the basal plane, 298 K, free-carrier (Drude) part separated, infrared reflectance oscillator fit)."], "structure": {"cell": {"a": 7.186, "b": 4.129, "c": 10.518, "beta": 99.43}, "sites": [["Bi", "2e", 0.1417, 0.25, 0.1412], ["Bi", "2e", 0.2668, 0.25, 0.5168], ["Se", "2e", 0.5306, 0.25, 0.3313], ["Se", "2e", 0.7614, 0.25, 0.0248], ["Se", "2e", 0.9483, 0.25, 0.6626]], "relaxed_in": "r²SCAN+rVV10", "starting_structure": "a calculated one from the Open Quantum Materials Database"}, "ground_state": {"method": "r²SCAN+rVV10", "program": "dft", "energy_above_hull_meV_per_atom": 36, "magnetic_order": "none"}, "notes_on_the_results": {"notes": ["Spin–orbit coupling takes much of HSE06's gap, so this spectrum, which lacks it, may be far from the real one.", "Every transition is moved up by 0.19 eV, which makes the least direct gap 1.21 eV, as in HSE06. The band gap in HSE06 is 1.14 eV, and without phonons nothing is absorbed between the two.", "The transition across r²SCAN+rVV10's least direct gap, at Γ, is allowed: its Kane energy 2|p|²/m is 1.38 eV, as a mean over polarisations.", "Direct absorption that is under 1 per μm, but can still matter in a thick piece, begins at the least direct gap of 1.21 eV.", "Some polarisation reaches 1 per μm at 1.27 eV, and at 1.71 eV all of them do, a spread of 0.43 eV. The first polarisation lies nearly perpendicular to the ab plane and the last along b, 90° apart.", "Up to 8 eV, the mean ε₂, smoothed, has a peak of 26 at 3.2 eV.", "Light of 589 nm lies above the direct gap, so the index there is the real part of a complex one, which we haven't tested and which can change fast with the wavelength. The mean index rises by 0.4767 from 656 to 486 nm, for an Abbe number of 8.8, which doesn't count, since the crystal absorbs at or near those wavelengths.", "Sunlight (AM1.5G) offers 42.8 mA/cm² above the band gap of 1.14 eV, of which a film 500 nm thick on a mirror, with no reflection at its front, absorbs 30.6 by direct transitions. With only the radiative loss of a perfect absorber with that gap, a film's efficiency would be 23.7%.", "Spin–orbit coupling, which is left out, narrows the least direct gap by 0.58 eV, and may move the onsets by as much. A solar cell's efficiency could be far from this one.", "The remaining notes are on the crystal's structure and ground state.", "The crystal lies 36 meV per atom above another structure of this formula, a measured one (COD 9011965) in space group R-3m."]}, "run_times": {"this_property": ["HSE06 single point with band energies (10 atoms, 70 k-points, bands at 6 k-points): 62 s on 16 vCPUs (AMD EPYC).", "r²SCAN+rVV10 single point with independent-particle optics, 2 runs (10 atoms, 100 k-points): 39 s (1 k-point for the optics, 17 empty bands) and 14 min (54 empty bands) on 4 vCPUs (AMD EPYC).", "Together these used 76 vCPU-minutes."]}}